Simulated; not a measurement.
{"formula": "CaPdGa2Al", "space_group": "Imm2", "property": "plasma frequency and Fermi velocity", "method": {"name": "r²SCAN", "program": "The DFT code and BoltzTraP2 26.3.1", "known_error": "In our tests on 28 metals, its plasma frequencies missed the measured ones by 13% in the median and were mostly too high, most of all in the magnets Fe and FeSn, at 1.7 and 2.6 times the measured."}, "notes": ["BoltzTraP2 interpolated the bands from 331 irreducible k-points. The sums over the Fermi surface are at 300 K, without spin–orbit coupling. The plasma frequency is Drude's, unscreened. All electrons are taken to have one mean free path λ, which isn't calculated. Correlations that make electrons heavier are left out."], "values": {"plasma_frequency_eV": 5.99, "rms_fermi_velocity_1e5_m_per_s": 8.42, "resistivity_times_mean_free_path_1e-16_ohm_m2": 11.9, "lowest_plasma_frequency_eV": 5.84, "highest_plasma_frequency_eV": 6.19, "resistivity_times_mean_free_path_along_best_axis_1e-16_ohm_m2": 11.5, "resistivity_times_mean_free_path_along_worst_axis_1e-16_ohm_m2": 12.3}, "structure": {"cell": {"a": 4.128, "b": 4.197, "c": 11.055}, "sites": [["Ca", "2a", 0, 0, 0], ["Pd", "2a", 0, 0, 0.3779], ["Ga", "2a", 0, 0, 0.604], ["Ga", "2b", 0, 0.5, 0.2503], ["Al", "2b", 0, 0.5, 0.7511]], "relaxed_in": "r²SCAN", "starting_structure": "a calculated one from the Alexandria database"}, "ground_state": {"method": "r²SCAN", "program": "dft", "energy_above_hull_meV_per_atom": 91, "magnetic_order": "none"}, "notes_on_the_results": {"notes": ["The plasma frequency is 6.19 eV along c, 5.95 along a and 5.84 along b, with a root mean square of 5.99. On their own k-mesh, these sums have 0.37 states per eV and atom at the Fermi level.", "The resistivity times λ is 11.5 × 10⁻¹⁶ Ω m² along a, 11.9 along b and 12.3 along c, with a harmonic mean of 11.9."]}, "run_times": {"this_property": ["r²SCAN single point with band energies, 3 runs (5 atoms, 480 k-points): from 19 s (bands at 152 k-points) to 30 s (bands at 320 k-points) on 4 vCPUs, summing to 76 s.", "BoltzTraP2, band interpolation and Boltzmann transport, 2 runs (5 atoms, 4 bands): 7 s (331 irreducible k-points) and 8 s (152 irreducible k-points) on 4 vCPUs (AMD EPYC).", "Together these used 6.1 vCPU-minutes."]}}